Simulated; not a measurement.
{"formula": "Na2CrF5", "space_group": "C2/c", "property": "band gap", "method": {"name": "HSE06, without phonons or spin–orbit coupling", "program": "dft", "known_error": "In our tests on 44 magnetic insulators of 3d metals, HSE06 missed the measured gap, mostly an edge of absorption, by 0.7 eV on average, and was usually too wide."}, "notes": ["Excitations within a partly filled d shell can absorb light far below this gap.", "Coordinates of k are in the reciprocal axes of the conventional cell.", "The remaining notes are on the crystal's structure and ground state.", "r²SCAN+U can choose the wrong magnetic order, or give one to a crystal that really has none."], "caution": "The crystal's structure or ground state is in some doubt; see the notes after the results.", "structure": {"cell": {"a": 11.537, "b": 5.381, "c": 7.292, "beta": 113.45}, "sites": [["Na", "8f", 0.1424, 0.5025, 0.266], ["Cr", "4a", 0, 0, 0], ["F", "4e", 0, 0.8591, 0.25], ["F", "8f", 0.0724, 0.3039, 0.4664], ["F", "8f", 0.1628, 0.1402, 0.1329]], "relaxed_in": "r²SCAN+U (U = 1 eV on Cr)", "starting_structure": "a calculated one from the Alexandria database"}, "values": {"band_gap_eV": 4.94, "gap_type": "direct", "valence_top_at": "zone-boundary point k = (0.5, 0.5, 0)", "conduction_bottom_at": "zone-boundary point k = (0.5, 0.5, 0)", "least_direct_gap_eV": 4.94, "sizes_of_the_largest_moments_within_atomic_spheres_μB": {"Cr": 2.42}}, "ground_state": {"method": "r²SCAN+U", "program": "dft", "energy_above_hull_meV_per_atom": 16, "band_gap_eV": 3.18, "magnetic_order": "ferromagnetic", "kind_of_order_is_decided_in_this_method": false}, "notes_on_the_results": {"notes": ["Both edges belong to the majority spin.", "The remaining notes are on the crystal's structure and ground state.", "The magnetic order is undecided, since the lowest states are too close to rank with confidence."]}, "run_times": {"this_property": ["HSE06 single point with band energies (16 atoms, 30 k-points, bands at 6 k-points, spin-polarised): 36 s on 16 vCPUs (Intel Xeon)."]}}